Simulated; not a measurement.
{"formula": "ZnS", "space_group": "P3m1", "property": "effective masses", "method": {"name": "r²SCAN without spin–orbit coupling or phonons, as the bare bands' conductivity masses, averaged over each edge's carriers at 300 K", "program": "The DFT code and BoltzTraP2 26.3.1", "known_error": "In our tests against HSE06 with spin–orbit coupling, r²SCAN's mean masses were 8% off for the electrons of 12 semiconductors and 13% off for the holes of nine, which were mostly too light."}, "notes": ["A carrier's mass is the harmonic mean over directions.", "The distance to the next band is the least at one k-point, among the states within 0.1 eV of the edge.", "Spin–orbit coupling splits a degenerate valence top, and can make the holes' density-of-states mass lighter.", "The remaining notes are on the crystal's structure and ground state.", "The gap in r²SCAN is typically 20 to 30% too narrow, by our tests."], "values": {"electron_mass_mₑ": 0.22, "electron_masses_by_direction_mₑ": {"in the ab plane": 0.21, "along c": 0.24}, "electron_density_of_states_mass_mₑ": 0.2, "effective_density_of_conduction_states_at_300_K_per_cm3": 2.3e+18, "conduction_bottom_at": "Γ", "distance_to_the_next_conduction_band_eV": 0.01, "hole_mass_mₑ": 1.4, "hole_masses_by_direction_mₑ": {"in the ab plane": 1.1, "along c": 2.7}, "hole_density_of_states_mass_mₑ": 1.8, "effective_density_of_valence_states_at_300_K_per_cm3": 6.3e+19, "valence_top_at": "Γ", "distance_to_the_next_valence_band_eV": 0.0}, "measured": ["Measured on ZnS (hexagonal (C6v)): electron mass 0.28 m_e (single crystal).", "Measured on ZnS (wurtzite, P63mc): electron mass 0.28 m_e (in the basal plane).", "Measured on ZnS (wurtzite, P63mc): electron mass 0.28 m_e (along c).", "Measured on ZnS (phase not stated): electron mass 0.27 m_e (300 K, zincblende and wurtzite not distinguished).", "Measured on ZnS (wurtzite, P63mc): hole mass 0.6 m_e.", "Measured on ZnS (wurtzite, P63mc): hole mass 0.49 m_e (in the basal plane, 298 K).", "Measured on ZnS (hexagonal): hole mass 1.4 m_e (along c, heavy hole).", "Measured on ZnS (phase not stated): hole mass 0.59 m_e.", "Measured on ZnS (wurtzite, P63mc): hole mass 1.4 m_e (along c, A valence band).", "Measured on ZnS (phase not stated): hole mass 0.58 m_e.", "Measured on ZnS (α, P63mc): hole mass 0.5 m_e (in the basal plane).", "Measured on ZnS (P63mc): hole mass 1.4 m_e (along c, top)."], "structure": {"cell": {"a": 3.81, "c": 74.755}, "sites": [["Zn", "1a", 0, 0, 0], ["Zn", "1a", 0, 0, 0.0834], ["Zn", "1a", 0, 0, 0.1668], ["Zn", "1a", 0, 0, 0.2501], ["Zn", "1a", 0, 0, 0.3335], ["Zn", "1a", 0, 0, 0.4169], ["Zn", "1a", 0, 0, 0.5417], ["Zn", "1a", 0, 0, 0.7084], ["Zn", "1a", 0, 0, 0.8751], ["Zn", "1b", "1/3", "2/3", 0.1251], ["Zn", "1b", "1/3", "2/3", 0.2918], ["Zn", "1b", "1/3", "2/3", 0.4585], ["Zn", "1b", "1/3", "2/3", 0.5834], ["Zn", "1b", "1/3", "2/3", 0.6667], ["Zn", "1b", "1/3", "2/3", 0.7501], ["Zn", "1b", "1/3", "2/3", 0.8335], ["Zn", "1b", "1/3", "2/3", 0.9584], ["Zn", "1c", "2/3", "1/3", 0.0417], ["Zn", "1c", "2/3", "1/3", 0.2084], ["Zn", "1c", "2/3", "1/3", 0.3752], ["Zn", "1c", "2/3", "1/3", 0.5001], ["Zn", "1c", "2/3", "1/3", 0.625], ["Zn", "1c", "2/3", "1/3", 0.7918], ["Zn", "1c", "2/3", "1/3", 0.9167], ["S", "1a", 0, 0, 0.0312], ["S", "1a", 0, 0, 0.1146], ["S", "1a", 0, 0, 0.198], ["S", "1a", 0, 0, 0.2813], ["S", "1a", 0, 0, 0.3647], ["S", "1a", 0, 0, 0.4481], ["S", "1a", 0, 0, 0.573], ["S", "1a", 0, 0, 0.7397], ["S", "1a", 0, 0, 0.9063], ["S", "1b", "1/3", "2/3", 0.1563], ["S", "1b", "1/3", "2/3", 0.3231], ["S", "1b", "1/3", "2/3", 0.4897], ["S", "1b", "1/3", "2/3", 0.6146], ["S", "1b", "1/3", "2/3", 0.6979], ["S", "1b", "1/3", "2/3", 0.7813], ["S", "1b", "1/3", "2/3", 0.8647], ["S", "1b", "1/3", "2/3", 0.9896], ["S", "1c", "2/3", "1/3", 0.073], ["S", "1c", "2/3", "1/3", 0.2397], ["S", "1c", "2/3", "1/3", 0.4064], ["S", "1c", "2/3", "1/3", 0.5313], ["S", "1c", "2/3", "1/3", 0.6563], ["S", "1c", "2/3", "1/3", 0.8231], ["S", "1c", "2/3", "1/3", 0.948]], "relaxed_in": "r²SCAN", "starting_structure": "a calculated one from the Materials Project"}, "ground_state": {"method": "r²SCAN", "program": "dft", "energy_above_hull_meV_per_atom": 0, "magnetic_order": "none"}, "notes_on_the_results": {"notes": ["Two bands meet at the valence top, to within 5 meV."]}, "run_times": {"this_property": ["r²SCAN single point with band energies, 8 runs (48 atoms, 36 k-points): from 23 s (bands at 16 k-points) to 2.6 min (bands at 160 k-points) on 16 vCPUs (AMD EPYC), summing to 11 min.", "BoltzTraP2, band interpolation and Boltzmann transport (48 atoms, 34 bands, 79 irreducible k-points): 56 s on 4 vCPUs (AMD EPYC).", "Together these used 2.9 vCPU-hours."]}}